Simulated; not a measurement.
{"formula": "BaCu2Se2", "space_group": "I4/mmm", "property": "elastic stiffness", "method": {"name": "r²SCAN, from the stresses under strains of about 1% with the atoms relaxed, at 0 K", "program": "dft", "known_error": "In our tests of r²SCAN on semiconductors and insulators without moments, the bulk modulus was typically 6% from the measured one (167 crystals), and the shear modulus 4%, mostly too high (57)."}, "notes": ["The constants are the independent ones, in Voigt's notation, with x along a and y in the plane of a and b.", "The first three moduli are a polycrystal's, as Hill's means of Reuss's and Voigt's bounds, and they give the sound speeds and the Debye temperature. The hydrostatic bulk modulus is a single crystal's, in the limit of zero pressure. The minimum conductivity is Cahill's estimate of what vibrations alone would carry in the same solid fully disordered, at high temperature, and isn't the crystal's.", "An elastically stable crystal can still have unstable vibrations.", "The remaining notes are on the crystal's structure and ground state.", "A real form can lie above another if it is made at high pressure or temperature. DFT can also misrank two forms, as r²SCAN puts rutile above anatase, and hcp Co above bcc.", "r²SCAN puts Cu's and Ag's filled d levels too high, so such a compound's gap is typically 0.6 to 1.1 eV too narrow, and can close."], "values": {"bulk_modulus_GPa": 61.7, "shear_modulus_GPa": 22.3, "young_modulus_GPa": 59.8, "poisson_ratio": 0.34, "elastically_stable": true, "elastic_constants_GPa": {"C11": 118, "C12": 21.8, "C13": 43.4, "C33": 101, "C44": 15.2, "C66": 16.2}, "density_g_per_cm3": 6.52, "hydrostatic_bulk_modulus_GPa": 61.7, "bulk_modulus_bounds_GPa": [61.7, 61.7], "shear_modulus_bounds_GPa": [20.1, 24.6], "universal_anisotropy_index": 1.1, "bulk_over_shear_modulus": 2.76, "young_moduli_along_x_y_z_GPa": [99.5, 99.5, 74.2], "linear_compressibilities_along_x_y_z_per_TPa": [5.56, 5.56, 5.12], "longitudinal_sound_speed_km_per_s": 3.74, "transverse_sound_speed_km_per_s": 1.85, "mean_sound_speed_km_per_s": 2.08, "debye_temperature_K": 222, "minimum_lattice_thermal_conductivity_W_per_m_K": 0.54}, "structure": {"cell": {"a": 4.038, "c": 13.185}, "sites": [["Ba", "2a", 0, 0, 0], ["Cu", "4d", 0, 0.5, 0.25], ["Se", "4e", 0, 0, 0.3621]], "relaxed_in": "r²SCAN", "starting_structure": "a measured one from the Crystallography Open Database"}, "ground_state": {"method": "r²SCAN", "program": "dft", "energy_above_hull_meV_per_atom": 28, "magnetic_order": "none"}, "notes_on_the_results": {"notes": ["The remaining notes are on the crystal's structure and ground state.", "Another structure of this formula, a measured one (COD 1521194) in space group Pnma, lies 27 meV per atom below the crystal."]}, "run_times": {"this_property": ["r²SCAN relaxation in a fixed cell for the elastic constants, 5 runs (5 atoms, 512 k-points): from 8 s (2 steps) to 48 s (5 steps) on 4 vCPUs, summing to 2.3 min.", "r²SCAN single point for the elastic constants (5 atoms, 512 k-points): 5 s on 4 vCPUs (AMD EPYC 9R45).", "Together these used 9.5 vCPU-minutes."]}}